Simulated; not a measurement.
{"formula": "CaLaAu10", "space_group": "Pmmm", "property": "orbital make-up of the electronic states", "method": {"name": "r²SCAN, with Löwdin's projections of the states", "program": "our DFT code", "known_error": "In our tests on 61 crystals, our DFT code and VASP agreed within 0.05 eV on a centre and 1 point on a share nine times in ten, but another choice of orbitals often changes a share by 10 to 60% of itself, and typically moves a centre by 0.1 eV, or by 0.3 for an early metal's d and 0.7 for a metal's p."}, "notes": ["Our DFT code projects the states on free atoms' orbitals, made orthogonal by Löwdin's method, and our own script averages over energy, so counts and shares are approximate.", "A shell's centre is the mean energy of the middle 80% of its filled states, over all its element's atoms, and its marks are the means around their 10% and 90% points. Its count includes its share of the bonds, so a formally empty shell has one too.", "Energies are from the Fermi level, and states are counted down to −12 eV, or −17 for La 5d. A shell may have gaps between its marks, so its centre is a mean and needn't be a level. Weight in a distant band can pull a mark far out, and the centre too.", "Densities of states are of both spins, and are converged to about 5%, except beside narrow peaks and in dips. Those at the Fermi level are averaged over about 0.1 eV, so beside a steep edge they take in its tail.", "The empty d shell of Ca is projected on for the shares, and not for the counts.", "The d shells of Ca and La are wide enough to take in part of the neighbours' states, so their weight in the filled states and at the Fermi level can be too high.", "The f shell of La is empty in the free atom, so its count is mixed in from other states, and its weight in the filled states and at the Fermi level depends much on the projection.", "These states are calculated without spin–orbit coupling, which would split Au 5d."], "caution": "Some of these results are doubtful; see the notes after them.", "structure": {"cell": {"a": 4.673, "b": 5.572, "c": 9.606}, "sites": [["Ca", "1a", 0, 0, 0], ["La", "1g", 0, 0.5, 0.5], ["Au", "1d", 0.5, 0, 0.5], ["Au", "1f", 0.5, 0.5, 0], ["Au", "2q", 0, 0, 0.3285], ["Au", "2r", 0, 0.5, 0.1623], ["Au", "4v", 0.5, 0.2522, 0.2522]], "relaxed_in": "r²SCAN", "starting_structure": "a calculated one from the Alexandria database"}, "values": {"filled_shells": {"La 5d": {"electrons_per_atom": 2.1, "centre_eV": -3.3, "lower_mark_eV": -6.7, "upper_mark_eV": -0.2}, "La 4f": {"electrons_per_atom": 0.2, "centre_eV": -2.76, "lower_mark_eV": -5.9, "upper_mark_eV": -0.2}, "Au 5d": {"electrons_per_atom": 9.7, "centre_eV": -4.71, "lower_mark_eV": -6.5, "upper_mark_eV": -2.9}}, "states_at_the_fermi_level_per_eV_per_atom": 0.43, "mean_states_per_eV_per_atom_in_ranges_from_the_fermi_level": {"−1.5 to 0 eV": 0.29, "−0.3 to 0 eV": 0.38, "0 to 0.3 eV": 0.43, "0 to 1.5 eV": 0.94}, "shares_at_the_fermi_level_percent": {"Au 5d": 21, "La 5d": 20, "Ca 3d": 8, "La 4f": 2, "the rest": 49}, "states_at_the_fermi_level_per_eV_per_atom_of_its_element": {"Ca 3d": 0.4, "La 5d": 1.02, "La 4f": 0.12, "Au 5d": 0.11}}, "ground_state": {"method": "r²SCAN", "program": "our DFT code", "energy_above_hull_meV_per_atom": 39, "magnetic_order": "none"}, "notes_on_the_results": {"notes": ["Within 1.5 eV of the Fermi level the density of states, per eV and atom and averaged over about 0.1 eV, is highest (3.59) at +1.45 eV. Within 1.5 eV of the Fermi level it is lowest (0.21) at −1.00 eV.", "The rest of the states lies in shells that aren't named, such as most elements' outer s, or in no orbital, as between the atoms. At the Fermi level it is so large that the named shells are a poor description. Most metals' empty p shells aren't projected on, so their neighbours' counts and shares take in part of that weight."]}, "run_times": {"this_property": ["Our DFT code, r²SCAN single point with density of states, 2 runs (12 atoms, 224 k-points, 1,176-point k-mesh for the density of states): 70 to 72 s each on 16 vCPUs (Intel Xeon).", "Of these, the runs added for the analysis of the shells (methods run: r²SCAN) used 19 vCPU-minutes.", "Of these, the runs added for the analysis of the Fermi level (methods run: r²SCAN) used 19 vCPU-minutes.", "A calculation may also rest on runs that weren't added for it."]}}